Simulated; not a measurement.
{"material": "P4/mmm MnAl(001) on Fd-3m MgAl₂O₄(100)", "family": "metals on semiconductors and insulators", "design": {"substrate": "MgAl2O4", "film": "MnAl", "fit": 1}, "method": "One abrupt interface between two stoichiometric slabs in vacuum, at 0 K, with the film strained to the substrate. Indices are on the axes of each space group's standard setting. Each crystal was relaxed beforehand in r²SCAN+rVV10 in VASP. The learned potential PET-MAD ranked its faces and endings, and with D3 chose the arrangement, and but for magnetic metals and some other magnets set the film's thinning and inner displacements and each slab's far face, which DFT holds as they are. r²SCAN+rVV10 in our DFT code (PAW, 480 eV, dipole correction) relaxed up to 6 Å on each side of the interface, and the same atoms of each slab alone, for up to three pairs of endings. The values are those of the pair with the highest work of separation less the cost of its two cuts, which is the potential's less what the bare slabs gain in DFT. That pair's bare substrate is then looked up in a table, made once beforehand, of the slabs that this library's calculations relaxed for the same cut of that face. The lowest in the same cell and on the same k-mesh is taken, unless one on another mesh, or in a smaller cell that tiles this one, is clearly lower. Any with more paired anions is passed over. The table's slab is run as it stands, in this cell and on this k-mesh, and here it's 0.81 J/m² lower than the search's own. So the work of separation, the substrate's bare levels and the dipole are that slab's. The bare film is the search's own, and may not be its lowest. The field that carries the joined cell's band edges to the interface is still fitted with the search's own slab. Band edges are those of the unstrained bulk crystals in HSE06, plus any spin–orbit shift, lined up by the atoms' potentials in each slab's middle, and followed to the interface along any field there.", "check_against_measurements": {"summary": "The barriers were compared with published measurements on 249 pairs, whatever face was measured and with a pair's two barriers related by its measured gap, and were 0.45 eV off for electrons and 0.53 for holes (root mean square), with the largest misses on wide gaps. Their differences between two substrates under one metal beat predicting none, though for electrons only narrowly without the gaps of over 5 eV, but those between two metals on one substrate didn't: they were 0.44 eV off against 0.38, though 70% of those measured at 0.2 eV or more had the right sign. The works were compared with those of 62 pairs, mostly from liquid drops on ceramics or glass and then raised by 28% (the median by which the solid metals' calculated surface energies exceed their liquids' measured surface tensions), and were 0.76 J/m² too high on average, most of all on nitrides, SiC and diamond, and their differences were worse than predicting none (1.04 against 0.54 J/m²). The dipole is unchecked. Where two metals' barriers were calculated to differ by 0.65 eV or more, the measured difference was typically a third of that, so a ranking of metals is the calculation's, and may not hold in real contacts. The 25 electron barriers that were calculated at 0.6 eV or less, with 1.5 eV or more for holes, were 0.5 eV too low on average. About a fifth of the library was added after this comparison: most of its magnets, ordered alloys and semimetals, every crystal of over 24 atoms, and those with Pr, Nd or a noble gas. Eleven electron barriers with those metals, seven of them Cr's, were then 0.77 eV off, or 0.43 without Cr on BN, which was 2.2 eV too low. Three more were stopped unfinished.", "properties": {"electron barrier": {"bar": "missed, with an error in a change of substrate of 0.63 eV, against a bar of 0.40 and 1.31 for predicting no change", "least_change_taken_as_resolved": "0.65 eV"}, "hole barrier": {"bar": "missed, with an error in a change of substrate of 0.80 eV, against a bar of 0.40 and 1.71 for predicting no change", "least_change_taken_as_resolved": "0.8 eV"}}, "failed": {"a barrier's change between two metals on one substrate": "an error of 0.44 eV, against a bar of 0.40 and 0.38 for predicting no change", "work of separation": "an error in a change of 1.04 J/m², against a bar of 0.45 and 0.54 for predicting no change"}}, "known_limit": "Against measurements of liquid metals on crystals with a gap, this method's works of separation did worse than predicting no change. They are those of ideal, clean faces, and can be many times the measured ones, above all on diamond, SiC and nitrides. Our DFT code often warns that a k-mesh, which is shifted off Γ, lacks the crystal's symmetry. For 107 bulk crystals with that warning, the HSE06 gaps were within 0.1 eV of VASP's. Its effect on the slabs is untested.", "warnings": ["r²SCAN often makes a magnetic metal's moments too large, as it may MnAl's.", "Nothing tests how far the two crystals would react in time, or whether this interface could be grown. Other faces, endings or oxygen contents can give very different values."], "caution": "Some of these results are doubtful; see the notes after them.", "substrate": {"formula": "MgAl2O4", "space_group": "Fd-3m", "lattice_lengths_A": [8.062, 8.062, 8.062], "face": "(100)", "cells_in_the_ending": 1, "outer_planes_before_relaxing": "AlO₂, Mg at 1.1 Å, Al₂O₄ at 2.1 Å (the cut goes through a plane of Al₂O₄, and leaves it partly filled, with AlO₂)", "on_the_relaxed_bare_face": "each element's outermost atom lies at a depth of 0.0 Å for O, 1.0 Å for Al and 1.2 Å for Mg", "hse06_gap_eV": 7.27, "r2scan_rvv10_gap_without_spin_orbit_coupling_eV": 6.22, "spin_orbit_coupling_included": false, "bare_ionisation_energy_eV": 8.99, "bare_electron_affinity_eV": 1.72}, "film": {"formula": "MnAl", "space_group": "P4/mmm", "lattice_lengths_A": [2.79, 2.79, 3.52], "face": "(001)", "cells_in_the_ending": 1, "outer_planes_before_relaxing": "Al, Mn at 1.8 Å", "on_the_relaxed_bare_face": "each element's outermost atom lies at a depth of 0.0 Å for Al and 1.7 Å for Mn", "note": "The lattice lengths are the unstrained crystal's, and the bare levels the strained film's.", "bare_work_function_eV": 4.36}, "fit": "4 cells of MnAl(001) on 1 of MgAl₂O₄(100), with [010] along [011], in 32.5 Å² and 95 atoms; the film is strained by +2.1% and +2.1% in the plane and −2.4% along its normal", "values": {"electron_barrier_eV": null, "hole_barrier_eV": null, "work_of_separation_J_per_m2": null, "shortest_distance_across_A": null, "interface_dipole_eV": null}, "standard_errors": {"electron_barrier_eV": null, "hole_barrier_eV": null, "work_of_separation_J_per_m2": null, "shortest_distance_across_A": null, "interface_dipole_eV": null}, "definitions": {"electron_barrier_eV": "The substrate's conduction edge less the Fermi level.", "hole_barrier_eV": "The Fermi level less the substrate's valence edge.", "work_of_separation_J_per_m2": "The energy to part the interface into two relaxed slabs, with the film still strained.", "shortest_distance_across_A": "The shortest distance between an atom of the substrate and one of the film.", "interface_dipole_eV": "How far joining raises the film's levels against the substrate's, from where a common vacuum level puts them.", "standard_errors": "Rough allowances for tied endings or joined cells, a field in a slab, charge in r²SCAN's bands or a semimetal's gap on the k-mesh. They aren't statistical, and leave out the method's own error."}, "search": ["MgAl₂O₄ ends, before relaxing and in one cell of its face, in AlO₂, Mg at 1.1 Å, Al₂O₄ at 2.1 Å (the cut goes through a plane of Al₂O₄, and leaves it partly filled, with AlO₂)", "MnAl ends, before relaxing and in one cell of its face, in Al, Mn at 1.8 Å", "the potential has no spin, and was given Cr in place of Mn", "in the search, magnetic MnAl kept its bulk's structure throughout"], "other_endings": null, "bonding": null, "magnetism": ["bulk MnAl is antiferromagnetic, with 3.1 µB on Mn, which came lowest from 6 collinear starts in VASP's r²SCAN before it was relaxed, by 30 meV for each magnetic atom; longer and non-collinear orders weren't tried, and the real crystal's may differ", "in our DFT code's spheres, which differ from VASP's, its magnetic atoms nearest the interface have 2.8 µB on Mn, against 3.1 µB on Mn at the bare face; inside the slab they have 3.1 to 3.2 µB on Mn", "MnAl's cells are counted as magnetic ones, and its slab's moments needn't cancel", "with spins started as in the bulk, the joined cell has 6.2 µB, and its parts 4.1"], "moments_of_the_structures_atoms_bohr_magnetons": [0.0, 0.0, 0.0, 0.0, 0.0, 0.0, -0.0, -0.0, -0.0, 0.0, -0.0, -0.0, -0.0, -0.0, -0.0, 0.0, -0.0, -0.0, 0.0, -0.0, -0.0, -0.0, 0.0, -0.0, -0.0, -0.0, -0.0, -0.0, -0.0, -0.0, -0.0, -0.0, -0.0, -0.0, -0.0, -0.0, -0.0, -0.0, -0.0, -0.0, -0.0, -0.0, -0.0, 0.0, -0.0, 0.0, -0.0, -0.0, -0.0, -0.0, 0.0, -0.0, -0.0, 0.0, 0.0, 0.0, 0.0, 0.0, 0.0, 0.0, 0.02, 0.0, 0.02, 3.84, -0.0, -3.1, 0.01, 3.13, -0.0, -2.81, 0.02, 3.84, -0.0, -3.1, 0.0, 3.14, -0.01, -2.82, 0.07, 3.84, -0.0, -3.09, 0.0, 3.15, -0.01, -2.83, 0.06, 3.84, -0.0, -3.1, 0.0, 3.13, 0.0, -2.81, 0.02], "structure": {"cell_A": [[5.7, 0.0, 0.0], [0.0, 5.7, 0.0], [0.0, 0.0, 46.08]], "symbols": "O Al O Mg O O Al Al O O Mg O O Al Al O O Mg O O Al Al O O Mg O O Al Al O O Mg O O Al Al O O Mg O O Al Al O O Mg O O Al Al O O Mg O O Al Al O O Mg O Al O Mn Al Mn Al Mn Al Mn Al Mn Al Mn Al Mn Al Mn Al Mn Al Mn Al Mn Al Mn Al Mn Al Mn Al Mn Al Mn Al", "substrate_atoms": 63, "positions_from_the_learned_potential_A": [[1.28, 3.2, 6.85], [5.66, 3.94, 7.49], [4.09, 4.57, 7.4], [2.75, 3.1, 8.02], [5.61, 1.12, 9.1], [0.09, 4.37, 9.23], [4.18, 5.61, 9.14], [1.35, 0.05, 9.46], [2.71, 4.44, 9.47], [2.79, 1.27, 9.2], [0.01, 2.7, 10.27], [1.56, 0.08, 11.26], [4.09, 0.01, 11.15], [2.87, 1.45, 11.29], [2.83, 4.28, 11.31], [4.12, 2.85, 11.39], [1.57, 2.84, 11.41], [5.64, 5.7, 12.31], [2.85, 4.12, 13.2], [2.85, 1.58, 13.2], [1.43, 2.85, 13.31], [4.28, 2.85, 13.31], [0.0, 1.58, 13.42], [5.7, 4.12, 13.42], [2.85, -0.0, 14.32], [4.43, 2.85, 15.22], [1.27, 2.85, 15.22], [-0.0, 4.28, 15.33], [-0.0, 1.43, 15.33], [1.27, -0.0, 15.44], [4.43, -0.0, 15.44], [2.85, 2.85, 16.34], [5.7, 1.27, 17.23], [5.7, 4.43, 17.23], [4.28, -0.0, 17.34], [1.43, -0.0, 17.34], [2.85, 4.43, 17.45], [2.85, 1.27, 17.45], [5.7, 2.85, 18.35], [1.58, -0.0, 19.25], [4.12, -0.0, 19.25], [2.85, 1.43, 19.36], [2.85, 4.28, 19.36], [4.12, 2.85, 19.47], [1.58, 2.85, 19.47], [0.0, 5.65, 20.36], [2.85, 4.12, 21.28], [2.86, 1.58, 21.26], [1.43, 2.86, 21.37], [4.27, 2.86, 21.36], [0.01, 1.57, 21.41], [0.0, 4.09, 21.51], [2.92, 0.01, 22.38], [4.43, 2.78, 23.34], [1.25, 2.77, 23.3], [5.64, 4.23, 23.49], [5.68, 1.34, 23.22], [1.3, 5.67, 23.5], [4.53, 5.69, 23.42], [2.84, 2.79, 24.46], [0.26, 4.33, 25.39], [1.75, 5.38, 25.23], [2.63, 1.19, 25.47], [4.37, 5.56, 39.23], [0.1, 4.14, 37.51], [4.37, 5.56, 35.79], [0.1, 4.14, 34.07], [4.37, 5.56, 32.35], [0.1, 4.14, 30.63], [4.37, 5.56, 28.92], [0.1, 4.14, 27.2], [1.52, 5.56, 39.23], [2.95, 4.14, 37.51], [1.52, 5.56, 35.79], [2.95, 4.14, 34.07], [1.52, 5.56, 32.35], [2.95, 4.14, 30.63], [1.52, 5.56, 28.92], [2.95, 4.14, 27.2], [4.37, 2.71, 39.23], [0.1, 1.29, 37.51], [4.37, 2.71, 35.79], [0.1, 1.29, 34.07], [4.37, 2.71, 32.35], [0.1, 1.29, 30.63], [4.37, 2.71, 28.92], [0.1, 1.29, 27.2], [1.52, 2.71, 39.23], [2.95, 1.29, 37.51], [1.52, 2.71, 35.79], [2.95, 1.29, 34.07], [1.52, 2.71, 32.35], [2.95, 1.29, 30.63], [1.52, 2.71, 28.92], [2.95, 1.29, 27.2]], "relaxed_positions_A": [[1.28, 3.2, 6.85], [5.66, 3.94, 7.49], [4.09, 4.57, 7.4], [2.75, 3.1, 8.02], [5.61, 1.12, 9.1], [0.09, 4.37, 9.23], [4.18, 5.61, 9.14], [1.35, 0.05, 9.46], [2.71, 4.44, 9.47], [2.79, 1.27, 9.2], [0.01, 2.7, 10.27], [1.56, 0.08, 11.26], [4.09, 0.01, 11.15], [2.87, 1.45, 11.29], [2.83, 4.28, 11.31], [4.12, 2.85, 11.39], [1.57, 2.84, 11.41], [5.64, 5.7, 12.31], [2.85, 4.12, 13.2], [2.85, 1.58, 13.2], [1.43, 2.85, 13.31], [4.28, 2.85, 13.31], [0.0, 1.58, 13.42], [5.7, 4.12, 13.42], [2.85, 0.0, 14.32], [4.43, 2.85, 15.22], [1.27, 2.85, 15.22], [0.0, 4.28, 15.33], [0.0, 1.43, 15.33], [1.27, 0.0, 15.44], [4.43, 0.0, 15.44], [2.85, 2.85, 16.34], [5.7, 1.27, 17.23], [5.7, 4.43, 17.23], [4.28, 0.0, 17.34], [1.43, 0.0, 17.34], [2.85, 4.43, 17.45], [2.85, 1.27, 17.45], [5.7, 2.85, 18.35], [1.58, 0.0, 19.25], [4.12, 0.0, 19.25], [2.85, 1.43, 19.36], [2.85, 4.28, 19.36], [4.12, 2.85, 19.47], [1.58, 2.85, 19.47], [-0.0, 5.65, 20.37], [2.85, 4.12, 21.28], [2.86, 1.58, 21.27], [1.43, 2.86, 21.39], [4.27, 2.85, 21.37], [0.01, 1.57, 21.42], [0.0, 4.09, 21.52], [2.92, 0.0, 22.39], [4.42, 2.78, 23.34], [1.25, 2.77, 23.31], [5.63, 4.24, 23.51], [5.69, 1.34, 23.22], [1.31, 5.67, 23.51], [4.52, 5.7, 23.42], [2.84, 2.72, 24.52], [0.23, 4.36, 25.38], [1.79, 5.31, 25.24], [2.48, 1.19, 25.61], [4.27, 5.53, 39.23], [-0.01, 4.11, 37.51], [4.27, 5.53, 35.79], [-0.01, 4.11, 34.07], [4.27, 5.53, 32.35], [-0.01, 4.11, 30.66], [4.25, 5.48, 28.95], [-0.02, 4.1, 27.15], [1.42, 5.53, 39.23], [2.84, 4.11, 37.51], [1.42, 5.53, 35.79], [2.84, 4.11, 34.07], [1.42, 5.53, 32.35], [2.84, 4.11, 30.67], [1.43, 5.47, 28.92], [2.89, 4.08, 27.25], [4.27, 2.68, 39.23], [-0.01, 1.26, 37.51], [4.27, 2.68, 35.79], [-0.01, 1.26, 34.07], [4.27, 2.68, 32.35], [-0.01, 1.26, 30.6], [4.25, 2.74, 28.93], [-0.02, 1.26, 27.54], [1.42, 2.68, 39.23], [2.84, 1.26, 37.51], [1.42, 2.68, 35.79], [2.84, 1.26, 34.07], [1.42, 2.68, 32.35], [2.84, 1.25, 30.62], [1.43, 2.74, 28.95], [2.84, 1.26, 27.36]], "largest_force_eV_per_A": 0.073}, "notes_on_the_results": {"warnings": ["MgAl₂O₄'s bare levels, and so the dipole, are those of its partly filled plane, and may be far from a real surface's. So may the line-up, where the crystals hardly bond.", "The MnAl that is made as a ferromagnet has extra Mn (Fang et al., Sci. Rep. 8, 2525), which this crystal lacks.", "Alone, the slab of MgAl₂O₄ has rearranged, moving an atom of O by 2.8 Å. Its bare levels are that slab's, and the work is measured against it.", "The method joins the film to the table's slab again only where under 0.5 J/m² of work is left, so this joined cell is the search's own, and may not be the lowest. A lower one would have a higher work, and could have another line-up and dipole.", "The comparison with measurements had each search's own bare slabs and joined cell, so it doesn't test a work that is found this way.", "Another pair of endings ties with the first, in this ranking or in the potential's alone, so its values could have come first."], "why_null": "Values of electron_barrier_eV, hole_barrier_eV, work_of_separation_J_per_m2, shortest_distance_across_A, interface_dipole_eV, other_endings and bonding that aren't known to be sound are left out."}, "run_times": ["structure search with the learned potential PET-MAD and D3 (95 atoms): 218 s on 16 vCPUs (AMD EPYC).", "r²SCAN+rVV10 potentials and edges of a bulk crystal in our DFT code (14 atoms): 4 s on 16 vCPUs (AMD EPYC).", "HSE06 band edges of a bulk crystal in our DFT code (14 atoms): 11 s on 16 vCPUs (Intel Xeon).", "r²SCAN+rVV10 relaxation of a slab in our DFT code, 5 runs (32 to 95 atoms): 18 to 2,381 s each on 16 vCPUs (Intel Xeon).", "r²SCAN+rVV10 single point of a slab in our DFT code, 5 runs (32 to 95 atoms): 17 to 369 s each on 16 vCPUs (Intel Xeon).", "r²SCAN+rVV10 single point of the table's slab in our DFT code (63 atoms): 81 s on 16 vCPUs (Intel Xeon).", "HSE06 band edges of MgAl₂O₄, at listed points and over the zone, in our DFT code (14 atoms): 17 s on 16 vCPUs (AMD EPYC)."]}